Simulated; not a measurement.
{"formula": "FeSc(AsO4)2", "space_group": "I-4m2", "property": "piezoelectric response", "method": {"name": "r²SCAN+U (U = 2.5 eV on Fe), from the Berry phases and stresses of strained cells, the Born charges and the vibrations at Γ, at 0 K, with those charges from Berry phases, and with the electronic permittivity in HSE06, in its magnetic order and averaged over that order's domains", "program": "dft", "known_error": "In our tests of r²SCAN on three crystals like wurtzite, d₃₃ was 2 to 20% from the measured one, and a soft crystal's coefficients, or those whose electrons' and atoms' parts largely cancel, can be much further off; none of those tests was on a magnet."}, "notes": ["Perturbation theory here doesn't take r²SCAN with spin, so the electronic permittivity, on which k² and g rest in part, is HSE06's. In our tests HSE06's electronic permittivity was 5% below the measured one in MnO, and 7 to 25% below PBEsol+U's in four oxides.", "The coefficients are the independent ones of one structural domain, in Voigt's notation, with x along a and y in the plane of a and b. e is for a held strain, and d for a free crystal. Both change sign in the inverted crystal.", "The remaining notes are on the crystal's structure and ground state.", "In our tests on oxides, the gap in r²SCAN with a U missed measured ones by 0.5 eV on average, and was about as often too wide as too narrow.", "r²SCAN+U can choose the wrong magnetic order, or give one to a crystal that really has none."], "structure": {"cell": {"a": 6.626, "c": 6.107}, "sites": [["Fe", "2a", 0, 0, 0], ["Sc", "2c", 0, 0.5, 0.25], ["As", "2b", 0, 0, 0.5], ["As", "2d", 0, 0.5, 0.75], ["O", "8i", 0.1871, 0, 0.6855], ["O", "8i", 0.3095, 0, 0.0656]], "relaxed_in": "r²SCAN+U (U = 2.5 eV on Fe)", "starting_structure": "a calculated one from the Alexandria database"}, "values": {"largest_longitudinal_e_C_per_m2": 0.24, "largest_longitudinal_d_pC_per_N": 1.3, "largest_shear_d_pC_per_N": 3.8, "size_of_hydrostatic_d_pC_per_N": 0.0, "largest_longitudinal_g_mV_m_per_N": 8.0, "largest_thickness_coupling_k2_percent": 0.1, "largest_shear_thickness_coupling_k2_percent": 0.4, "largest_clamped_film_e31f_C_per_m2": 0.36, "largest_harvesting_figure_GPa": 0.57, "e_C_per_m2": {"e15": 0.13, "e31": 0.36}, "d_pC_per_N": {"d15": 1.6, "d31": 1.9}, "elastic_constants_GPa": {"C11": 262, "C12": 70.9, "C13": 129, "C33": 366, "C44": 79.3, "C66": 40.3}}, "ground_state": {"method": "r²SCAN+U", "program": "dft", "energy_above_hull_meV_per_atom": 54, "magnetic_order": "antiferromagnetic"}, "notes_on_the_results": {"notes": ["The longitudinal e is largest in size along (x, y, z) = (0.82, 0.00, 0.58), at +0.24 C/m². Of that, +0.02 comes from the electrons with the atoms held, and +0.22 from the atoms' shifts, to which the vibration at 129 cm⁻¹ (76% Fe and 12% O, by kinetic energy) gives +0.29.", "A plate's most nearly longitudinal thickness vibration has a coupling k² of up to 0.1%, with the plate's normal along (x, y, z) = (0.87, 0.00, 0.50). Along it, the static permittivity with the cell held is 18.3, and the stiffness against stretching is 278 GPa. A shear thickness vibration's k² is up to 0.4%, with the normal along (x, y, z) = (0.52, 0.52, 0.68). Its motion is along (x, y, z) = (0.71, −0.71, 0.00), with an e of 0.24 C/m² in size and a stiffness at zero field of 88.2 GPa. The static permittivity along that normal is 20.5.", "In a film that its substrate holds in the plane, the transverse coefficient e₃₁,f, which is the charge on its faces for a stretch in the plane, is up to 0.36 C/m² in size, with the film's normal along c. With that normal, e₃₁,f is −0.36 C/m² for a stretch along (x, y, z) = (0.00, 1.00, 0.00), against +0.36 for one across that. Of the −0.36, +0.05 comes from the electrons with the atoms held, and −0.41 from the atoms' shifts, to which the vibration at 129 cm⁻¹ (76% Fe and 12% O, by kinetic energy) gives −0.75. The harvesting figure e₃₁,f²/ε is up to 0.57 GPa, with the normal along c, where the film's relative permittivity is 26.0.", "In size, the largest longitudinal d is 1.3 pC/N, along (x, y, z) = (0.82, 0.00, 0.58). The largest voltage coefficient g of a plate with electrodes on its faces, which is d over the free crystal's permittivity, both along its normal, is 8.0 mV m/N, along (x, y, z) = (0.86, 0.00, 0.51). The largest shear coefficient of any cut is 3.8 pC/N in size, with the field along c, and the shear in the plane normal to the field. The crystal isn't polar, so an equal pressure on all sides gives no polarisation.", "For comparison, the crystal was relaxed again and calculated wholly in PBEsol, with a U of 3.5 eV on Fe. Its volume there is the same. Its gap on the k-mesh is then 2.19 eV. That gives a largest longitudinal e of 0.19 C/m² and d of 1.2 pC/N. That relaxation, and any run in PBEsol with phonons or Berry phases, count in this record's times, but not in its values."]}, "run_times": {"this_property": ["r²SCAN+U finite-difference Γ-point phonons with their ground state (24 atoms, 48 k-points, spin-polarised): 8.7 min on 16 vCPUs (Intel Xeon).", "r²SCAN+U single point with Berry-phase polarisation, 28 runs (24 atoms, spin-polarised): from 16 s (75 k-points) to 46 s (108 k-points) on 16 vCPUs, summing to 14 min.", "HSE06 single point (24 atoms, 18 k-points, spin-polarised): 42 s on 16 vCPUs (AMD EPYC).", "HSE06 DFPT permittivity and Born charges with their ground state (24 atoms, 18 k-points, further k-points of its own for the field's response, spin-polarised): 3.6 min on 32 vCPUs (AMD EPYC).", "PBEsol+U single point (24 atoms, 32 k-points, spin-polarised): 22 s on 4 vCPUs (AMD EPYC).", "PBEsol+U single point (24 atoms, 144 k-points, spin-polarised): 27 s on 16 vCPUs (Intel Xeon).", "PBEsol+U relaxation (24 atoms, 32 k-points, spin-polarised, 6 steps): 14 s on 16 vCPUs (AMD EPYC).", "PBEsol+U single point with band energies, 2 runs (24 atoms, 144 k-points, spin-polarised): 26 s (bands at 12 k-points) and 41 s (bands at 64 k-points) on 16 vCPUs (AMD EPYC).", "PBEsol+U DFPT Γ-point phonons, permittivity and Born charges with their ground state (24 atoms, 48 k-points, further k-points of its own for the field's response, spin-polarised): 2.1 min on 16 vCPUs (AMD EPYC).", "PBEsol+U single point with Berry-phase polarisation (24 atoms, 75 k-points, spin-polarised): 46 s on 4 vCPUs (Intel Xeon).", "PBEsol+U single point with Berry-phase polarisation, 6 runs (24 atoms, 75 k-points, spin-polarised): 12 to 17 s each on 16 vCPUs (AMD EPYC), summing to 92 s.", "Together these used 9.6 vCPU-hours."]}}